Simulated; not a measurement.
{"formula": "Ba2CrHfO6", "space_group": "I4/mmm", "property": "magnetic ground state among collinear orders", "method": {"name": "r²SCAN+U (U = 1 eV on Cr)", "program": "dft", "known_error": "On oxides and halides with a U in our tests, it told rightly whether a magnet has a net moment or is an antiferromagnet in 158 of 184, missed measured ordered moments by 0.3 μB on average, and gave an order to 10 of 11 that really have none. Its competing phases and elements may have used any of our builds. Put on one zero, their energies agreed within 0.13 meV per atom in nine of ten, but about one magnetic run in fifty ended in another state."}, "notes": ["The moments are spins alone, and a site's is that within a sphere whose radius is about 0.4 of its atom's shortest bond.", "The values with spin–orbit coupling rest on a further run, with no atom moved and the spins started along c. All the others leave it out.", "With a U, an order of the d orbitals can distort a crystal far more than it really does."], "caution": "Some of these results are doubtful; see the notes after them.", "structure": {"cell": {"a": 5.681, "c": 8.184}, "sites": [["Ba", "4d", 0, 0.5, 0.25], ["Cr", "2a", 0, 0, 0], ["Hf", "2b", 0, 0, 0.5], ["O", "4e", 0, 0, 0.2463], ["O", "8h", 0.239, 0.239, 0]], "relaxed_in": "r²SCAN+U (U = 1 eV on Cr)", "starting_structure": "a calculated one from the Alexandria database"}, "values": {"magnetic_order": "antiferromagnetic", "kind_of_order_is_decided_in_this_method": true, "net_moment_μB_per_formula_unit": 0.0, "site_moments_μB": {"Cr": [1.7, -1.7]}, "with_spin_orbit": {"sizes_of_spin_moments_μB": {"Cr": 1.7}}, "without_it_on_the_same_k_points": {"sizes_of_spin_moments_μB": {"Cr": 1.7}}, "list_of_orders": [{"order": "parallel spins", "energy_meV_per_magnetic_atom": 0}, {"order": "spins opposed in half of the Cr–Cr pairs at 5.71 Å", "energy_meV_per_magnetic_atom": 0.3}, {"order": "the ground state's order (spins opposed in 2/3 of the Cr–Cr pairs at 5.71 Å)", "energy_meV_per_magnetic_atom": 3.4}, {"order": "no moments", "energy_meV_per_magnetic_atom": 1597}]}, "ground_state": {"method": "r²SCAN+U", "program": "dft", "energy_above_hull_meV_per_atom": 56}, "notes_on_the_results": {"notes": ["By their coarse meshes of k-points, the list's energies can be several meV off.", "The crystal's relaxation began in space group Fm-3m with 10 atoms in the primitive cell, and didn't keep that symmetry.", "Spins are parallel out to 5.68 Å, and opposed in all of the Cr–Cr pairs at 5.73 Å and in none at 8.03 Å. The spins form alternating (001) layers, 4.1 Å apart. In the usual cubic axes of the undistorted crystal, they are (100) layers.", "This is the lowest state found from seven collinear starts. The list's distances and energies, per Cr, are from rougher runs with fewer k-points, on the structure relaxed from parallel spins. With the two compared states relaxed and with the full k-points, this state lies 17.1 meV per Cr below parallel spins. In the list, the state at +1597 is a metal.", "This order ends lower than in the list, after a relaxation that strains the crystal by up to 1.3%.", "The electrons with a U may settle in several states, and this is the lowest that a search found in this cell. The orbitals with a U have less symmetry than the starting structure, and the atoms were free to follow. A run that starts from free atoms' orbitals, with high parallel spins, ends instead in a metal. That lies 8 meV per atom above the lowest state that a search of the orbitals finds, with both on a starting guess that a learned potential had relaxed and DFT hadn't.", "In our tests on oxides of tetravalent or pentavalent Cr, so narrow a gap in r²SCAN with a U was typically a quarter of HSE06's. So it may be several times too narrow, though the only one that we could set against measurement was too wide."]}}